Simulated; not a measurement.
{"formula": "Ag3CuIn4Te8", "space_group": "P-4", "property": "dielectric response", "method": {"name": "r²SCAN perturbation theory for the field, and r²SCAN+rVV10 finite displacements for the vibrations, at 0 K", "program": "dft", "known_error": "In our tests against measurements, in r²SCAN, electronic permittivities over 5, in transition metals' compounds, were typically 16% too high (12 crystals), and static ones under 20 in those compounds were 13% off (10, mostly measured at room temperature)."}, "notes": ["In our tests on crystals that have gaps under 1.5 eV and no Pb or Bi, the electronic permittivity was up to 40% off.", "Our six compounds of Cu had electronic permittivities 15 to 38% too high.", "The indices and the reflectance, at normal incidence, hold well below the gap and above the vibrations, and the polarisability is by Clausius and Mossotti's relation. A single permittivity is a mean over directions, and the single index and the reflectance follow from the mean electronic permittivity. The principal indices are listed lowest first, and the birefringence is their spread.", "Tensors have x along a and y in the plane of a and b, and a Born tensor is that of the atom at its site's listed position, with a row for each direction of the field. An element's sites are numbered in the structure's order.", "The listed frequencies are harmonic, at Γ and transverse, with each degenerate set given once. Stability away from Γ wasn't calculated.", "The static permittivity is for a cell that keeps its shape, so it leaves out any part from a piezoelectric strain.", "The remaining notes are on the crystal's structure and ground state.", "The ground state's two gaps alone don't show whether spin–orbit coupling has inverted the bands.", "r²SCAN+rVV10 puts Cu's and Ag's filled d levels too high, so such a compound's gap is typically 0.6 to 1.1 eV too narrow, and can close.", "With spin–orbit coupling a gap in r²SCAN+rVV10 is usually too narrow, unless the bands are inverted, so it needn't be nearer the real one than the gap without."], "caution": "Some of these results are doubtful; see the notes after them.", "structure": {"cell": {"a": 6.39, "c": 12.734}, "sites": [["Ag", "1a", 0, 0, 0], ["Ag", "2g", 0, 0.5, 0.2578], ["Cu", "1d", 0.5, 0.5, 0.5], ["In", "1b", 0, 0, 0.5], ["In", "1c", 0.5, 0.5, 0], ["In", "2g", 0, 0.5, 0.7464], ["Te", "4h", 0.2424, 0.2506, 0.1276], ["Te", "4h", 0.2641, 0.7336, 0.3834]], "relaxed_in": "r²SCAN+rVV10", "starting_structure": "a calculated one from the Materials Project"}, "values": {"static_permittivity": 12.8, "electronic_permittivity": 10.4, "ionic_permittivity": 2.35, "refractive_index": 3.23, "principal_refractive_indices": [3.228, 3.228, 3.236], "birefringence": 0.007, "reflectance_below_the_gap": 0.278, "electronic_polarisability_Å3_per_formula_unit": 94.2, "static_permittivity_tensor": [[12.6, 0, 0], [0, 12.6, 0], [0, 0, 13.3]], "electronic_permittivity_tensor": [[10.4, 0, 0], [0, 10.4, 0], [0, 0, 10.5]], "born_charges_e": [{"site": "Ag1", "mean": 1.14, "tensor": [[1.12, -0.09, 0], [0.09, 1.12, 0], [0, 0, 1.18]]}, {"site": "Ag2", "mean": 1.14, "tensor": [[1.18, 0.08, 0], [-0.09, 1.08, 0], [0, 0, 1.16]]}, {"site": "Cu", "mean": 0.95, "tensor": [[0.97, -0.19, 0], [0.19, 0.97, 0], [0, 0, 0.92]]}, {"site": "In1", "mean": 2.78, "tensor": [[2.9, -0.32, 0], [0.32, 2.9, 0], [0, 0, 2.53]]}, {"site": "In2", "mean": 2.81, "tensor": [[2.66, -0.37, 0], [0.37, 2.66, 0], [0, 0, 3.11]]}, {"site": "In3", "mean": 2.77, "tensor": [[2.75, 0.3, 0], [-0.36, 2.5, 0], [0, 0, 3.07]]}, {"site": "Te1", "mean": -1.99, "tensor": [[-1.68, -0.02, 0.03], [-0.03, -2.12, 0.72], [0.02, 0.65, -2.18]]}, {"site": "Te2", "mean": -1.88, "tensor": [[-2.12, 0.05, 0.58], [-0.01, -1.65, -0.06], [0.48, -0.04, -1.87]]}], "infrared_active_frequencies_cm-1": [25, 32, 36, 38, 40, 48, 54, 58, 78, 107, 120, 123, 134, 137, 138, 150, 153, 163, 163, 165, 168, 171, 172, 173], "permittivity_that_each_adds": [0.0, 0.0, 0.0, 0.01, 0.01, 0.06, 0.0, 0.01, 0.0, 0.05, 0.04, 0.04, 0.0, 0.18, 0.32, 0.17, 0.09, 0.17, 0.02, 0.84, 0.05, 0.22, 0.06, 0.0], "other_optical_frequencies_cm-1": [38, 78, 123, 125, 134, 136, 138, 176], "highest_polar_longitudinal_frequency_cm-1": 180}, "ground_state": {"method": "r²SCAN+rVV10", "program": "dft", "energy_above_hull_meV_per_atom": 5, "magnetic_order": "none"}, "notes_on_the_results": {"notes": ["The least direct gap is only 0.50 eV in r²SCAN+rVV10, whose gaps are usually too narrow, so the electronic permittivity and the figures that grow with it may be too large. In our tests r²SCAN's ε∞ was 7% above measurement in GaAs, but 29% in Cu₂O, whose band edge has d states.", "Of the 2.35 that the ions add to the mean permittivity, 0.84 comes from the vibration at 165 cm⁻¹ (kinetic energy 52% In and 46% Te), 0.32 from that at 138 cm⁻¹ (57% Te and 37% Ag) and 0.22 from that at 171 cm⁻¹ (53% Te and 46% In). The lowest vibration that adds 0.1 or more is at 137 cm⁻¹ (58% Te and 38% Ag), and adds 0.18. The polar vibrations' mean frequency, weighted by what each adds and taken over inverse squares, is 149 cm⁻¹. That leaves out those under 58 cm⁻¹, which together add only 0.09.", "The lowest optical vibration's kinetic energy is 56% Ag and 40% Te, and the highest one's 52% In and 48% Te.", "Spin–orbit coupling may invert the bands, and these values, which leave it out, could then be far off."]}, "run_times": {"this_property": ["r²SCAN+rVV10 finite-difference Γ-point phonons with their ground state (16 atoms, 64 k-points): 5.4 min on 16 vCPUs (AMD EPYC).", "r²SCAN DFPT permittivity and Born charges with their ground state (16 atoms, 64 k-points, further k-points of its own for the field's response): 5.9 min on 16 vCPUs (AMD EPYC).", "Together these used 3.0 vCPU-hours."]}}